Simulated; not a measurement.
{"formula": "C3H18ClLaNO13P3", "space_group": "Cc", "property": "band gap under pressure", "method": {"name": "r²SCAN+rVV10, from cells of slightly less and more volume with the shape and atoms relaxed, at 0 K", "program": "dft", "known_error": "In our tests of r²SCAN on nine mostly stiff crystals without moments, the gap's dE/d ln V was on average 1.0 eV from the measured one and its dE/dP 7 meV per GPa, though a soft crystal's error per GPa can be many times that."}, "notes": ["Its molecules, chains or layers are only weakly bound to one another, so the modulus, and any slope per GPa, is rough.", "The remaining notes are on the crystal's structure and ground state.", "The gap in r²SCAN+rVV10 is typically 20 to 30% too narrow, by our tests."], "values": {"gap_slope_with_pressure_meV_per_GPa": 103, "gap_slope_with_log_volume_eV": -2.94, "least_direct_gap_slope_with_log_volume_eV": -3.29, "hydrostatic_bulk_modulus_GPa": 28.6}, "structure": {"cell": {"a": 11.253, "b": 17.229, "c": 8.625, "beta": 114.84}, "sites": [["N", "4a", 0.0019, 0.1557, 0.0007], ["H", "4a", 0.0462, 0.1993, 0.089], ["H", "4a", 0.0651, 0.0704, 0.1915], ["H", "4a", 0.0527, 0.0843, 0.8384], ["H", "4a", 0.0715, 0.4206, 0.7055], ["H", "4a", 0.0557, 0.4699, 0.3494], ["H", "4a", 0.0306, 0.428, 0.1779], ["H", "4a", 0.0908, 0.1035, 0.5049], ["H", "4a", 0.1794, 0.1001, 0.0446], ["H", "4a", 0.1771, 0.3207, 0.986], ["H", "4a", 0.2181, 0.091, 0.6692], ["H", "4a", 0.2553, 0.0384, 0.4689], ["H", "4a", 0.2888, 0.5046, 0.682], ["H", "4a", 0.3494, 0.1013, 0.3538], ["H", "4a", 0.3041, 0.355, 0.3216], ["H", "4a", 0.3728, 0.0117, 0.9701], ["H", "4a", 0.4048, 0.3028, 0.2465], ["H", "4a", 0.4278, 0.4558, 0.5038], ["H", "4a", 0.4428, 0.1202, 0.1718], ["La", "4a", 0.0194, 0.2966, 0.4153], ["C", "4a", 0.0999, 0.1278, 0.9373], ["C", "4a", 0.3817, 0.312, 0.3554], ["C", "4a", 0.4715, 0.4089, 0.5953], ["P", "4a", 0.1693, 0.2065, 0.8599], ["P", "4a", 0.3272, 0.2211, 0.4136], ["P", "4a", 0.3659, 0.3877, 0.7039], ["O", "4a", 0.0065, 0.4277, 0.274], ["O", "4a", 0.0698, 0.2401, 0.6963], ["O", "4a", 0.1579, 0.0651, 0.5659], ["O", "4a", 0.18, 0.2227, 0.3504], ["O", "4a", 0.205, 0.266, 0.0122], ["O", "4a", 0.234, 0.3606, 0.578], ["O", "4a", 0.2905, 0.1724, 0.8551], ["O", "4a", 0.3062, 0.0255, 0.4022], ["O", "4a", 0.3577, 0.4726, 0.7705], ["O", "4a", 0.3641, 0.1554, 0.3128], ["O", "4a", 0.4092, 0.2126, 0.6026], ["O", "4a", 0.439, 0.3392, 0.8601], ["O", "4a", 0.4891, 0.0941, 0.1128], ["Cl", "4a", 0.1447, 0.4347, 0.0123]], "relaxed_in": "r²SCAN+rVV10", "starting_structure": "a measured one from the Crystallography Open Database"}, "ground_state": {"method": "r²SCAN+rVV10", "program": "dft", "energy_above_hull_meV_per_atom": 104, "band_gap_eV": 6.12, "magnetic_order": "none"}, "notes_on_the_results": {"notes": ["With 2% less and more volume (steps of 0.02 in ln V), and the shape and atoms relaxed, the pressure changes by +0.62 and −0.53 GPa, which is a bulk modulus of 28.6 GPa. Each 1% of volume changes a by 0.25%, b by 0.54% and c by 0.26%, and the angles too.", "The r²SCAN+rVV10 gap changes by +59 meV when squeezed and by −59 meV when stretched, so dE/d ln V is −2.94 eV and dE/dP is 102.7 meV per GPa.", "The least direct gap changes by +66 meV when squeezed and by −66 meV when stretched, so its dE/d ln V is −3.29 eV and its dE/dP is 114.9 meV per GPa."]}, "run_times": {"this_property": ["r²SCAN+rVV10 relaxation in a fixed cell, 7 runs (80 atoms, 60 k-points): from 26 s (1 step) to 5.0 min (9 steps) on 16 vCPUs, summing to 20 min.", "r²SCAN+rVV10 single point with band energies, 3 runs (80 atoms, 16 k-points): from 49 s (bands at 22 k-points) to 70 s (bands at 40 k-points) on 16 vCPUs (Intel Xeon), summing to 2.9 min.", "Together these used 6.1 vCPU-hours."]}}